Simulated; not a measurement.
{"formula": "Sr2Ca(BO3)2", "space_group": "C2/m", "property": "Seebeck coefficient against doping and temperature", "of": {"carriers": "electrons"}, "method": {"name": "Boltzmann equation at a constant relaxation time, on HSE06's bands with spin–orbit coupling, as our own script fitted them to its levels and r²SCAN's", "program": "The DFT code and BoltzTraP2 26.3.1", "known_error": "In our only tests with gaps over 1 eV in r²SCAN, on three oxides and TiCoSb, whose gaps reach 2.2 eV, it fell short of all 14 measured coefficients, typically by a third."}, "notes": ["BoltzTraP2 interpolated the bands from 220 k-points that symmetry leaves distinct, and misses further points near the edges by about 1 meV.", "Each mass is that of one parabolic band with as many electrons and the same conductivity or Seebeck coefficient.", "The values without an axis are for grains of all orientations side by side. In so low a symmetry the axes are the conductivity's principal ones, which are found anew at each doping and temperature.", "While one sign of carrier conducts, the coefficient depends on how the relaxation time changes with energy, and not on its length. The second set of values has scattering in proportion to the density of states, which in doped crystals missed measurements by more, nearly always falling short, and sometimes had the wrong sign.", "The highest power factor is sought among the dopings of 10¹⁷ to 10²¹ per cm³ that give the coefficient the carriers' own sign, and leave the Fermi level within 0.5 eV of the gap.", "Doping only moves the Fermi level in the static crystal's bands, which is crude at 10²¹ per cm³. Phonon drag and polarons are left out, and whether the crystal can be so doped or so heated isn't calculated.", "The remaining notes are on the crystal's structure and ground state.", "The gap in r²SCAN is typically 20 to 30% too narrow, by our tests."], "caution": "Some of these results are doubtful; see the notes after them.", "values": {"net_doping_per_cm3": [1e+18, 1e+19, 1e+20, 1e+21], "seebeck_coefficient_microvolt_per_K": {"300 K": [-424, -232, -79, null], "600 K": [-515, -319, -140, null], "900 K": [-569, -372, -185, null]}, "seebeck_coefficient_with_scattering_by_density_of_states_microvolt_per_K": {"300 K": [-374, -187, -51, null], "600 K": [-464, -269, -99, null], "900 K": [-516, -319, -137, null]}, "seebeck_coefficient_by_axis_microvolt_per_K": {"best conducting": {"300 K": [-424, -232, -80, null], "600 K": [-515, -319, -141, null], "900 K": [-569, -372, -186, null]}, "second": {"300 K": [-424, -232, -79, null], "600 K": [-514, -318, -140, null], "900 K": [-568, -371, -184, null]}, "third": {"300 K": [-424, -232, -79, null], "600 K": [-515, -318, -140, null], "900 K": [-569, -372, -185, null]}}, "conductivity_over_relaxation_time_1e18_per_ohm_m_s": {"300 K": [0.049, 0.49, 4.6, null], "600 K": [0.047, 0.47, 4.5, null], "900 K": [0.045, 0.45, 4.4, null]}, "conductivity_over_relaxation_time_by_axis_1e18_per_ohm_m_s": {"best conducting": {"300 K": [0.067, 0.67, 6.4, null], "600 K": [0.065, 0.64, 6.2, null], "900 K": [0.062, 0.62, 6.0, null]}, "second": {"300 K": [0.042, 0.41, 4.0, null], "600 K": [0.04, 0.4, 3.8, null], "900 K": [0.038, 0.38, 3.7, null]}, "third": {"300 K": [0.038, 0.37, 3.6, null], "600 K": [0.036, 0.36, 3.5, null], "900 K": [0.035, 0.34, 3.3, null]}}, "fermi_level_above_the_conduction_band_bottom_eV": {"300 K": [-0.06, 0.0, 0.13, null], "600 K": [-0.18, -0.06, 0.11, null], "900 K": [-0.32, -0.14, 0.08, null]}, "conductivity_mass_in_electron_masses": {"300 K": [0.58, 0.58, 0.61, null], "600 K": [0.6, 0.6, 0.62, null], "900 K": [0.63, 0.63, 0.65, null]}, "seebeck_mass_in_electron_masses": {"300 K": [0.58, 0.58, 0.59, null], "600 K": [0.59, 0.59, 0.6, null], "900 K": [0.6, 0.6, 0.6, null]}, "highest_power_factor_over_relaxation_time_1e10_W_per_m_K2_s": {"300 K": 3.2, "600 K": 8.9, "900 K": 16}, "doping_at_that_power_factor_per_cm3": {"300 K": 4e+19, "600 K": 1e+20, "900 K": 2e+20}, "seebeck_coefficient_at_that_power_factor_microvolt_per_K": {"300 K": -131, "600 K": -135, "900 K": -137}, "gap_of_these_bands_eV": 5.69}, "structure": {"cell": {"a": 9.281, "b": 5.287, "c": 6.437, "beta": 119.08}, "sites": [["Sr", "4i", 0.2048, 0, 0.6831], ["Ca", "2a", 0, 0, 0], ["B", "4i", 0.4513, 0, 0.2524], ["O", "4i", 0.2827, 0, 0.1508], ["O", "8j", 0.0387, 0.2752, 0.2984]], "relaxed_in": "r²SCAN", "starting_structure": "a calculated one, made by putting other elements into a structure from the Materials Project or the Crystallography Open Database and relaxing it with the learned potential PET-OMat"}, "ground_state": {"method": "r²SCAN", "program": "dft", "energy_above_hull_meV_per_atom": 4, "magnetic_order": "none"}, "notes_on_the_results": {"notes": ["The bands are r²SCAN's, corrected by a fit to HSE06's own levels at 60 k-points. Near the edges the fit misses a point that is left out of it by about 2 meV, on average.", "The bands have a gap of 5.69 eV, against a gap of 4.59 eV in r²SCAN with spin–orbit coupling.", "Within 0.3 eV of their bottom, the conduction bands have minima at Γ (one valley).", "A null Seebeck coefficient at one doping is where the Fermi level would lie over 0.5 eV beyond the gap, which wasn't calculated."]}, "run_times": {"this_property": ["r²SCAN+SOC single point with band energies, 5 runs (11 atoms, 72 k-points): from 8 s (bands at 13 k-points) to 18 s (bands at 113 k-points) on 16 vCPUs (AMD EPYC), summing to 61 s.", "Gaussian-process model of a hybrid's correction to the bands, 3 runs: 2 to 3 s each on 4 vCPUs (AMD EPYC), summing to 7 s.", "HSE06+SOC single point with band energies, 2 runs (11 atoms, 36 k-points, light settings): 53 s (bands at 27 k-points) and 54 s (bands at 20 k-points) on 16 vCPUs (AMD EPYC).", "BoltzTraP2, band interpolation and Boltzmann transport (11 atoms, 7 bands, 220 irreducible k-points): 9 s on 4 vCPUs (AMD EPYC).", "BoltzTraP2, band interpolation and search for valleys (11 atoms, 7 bands, 220 irreducible k-points): 4 s on 4 vCPUs (AMD EPYC).", "Together these used 46 vCPU-minutes."]}}